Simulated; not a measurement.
{"series": "Mo(CH2CHCH2)Cp(CO)2* → Mo(CH2CHCH2)(CO)2* + (Cp)* (Cp is cyclopentadienyl, C5H5), on the clean faces of conductors", "what_changes": "the face", "about": "These values are gathered from the members' own records, and the series may have further members that aren't given here. A pair of members is compared in the methods that have both. The methods disagree on it if two put it in opposite orders, each by more than any stated margin, and it's otherwise too close to tell if one is within that margin. Signs are counted likewise. A percentage is null where the mean size is within the margin. Agreement between methods doesn't show that they're right.", "quantities": [{"quantity": "the reaction's energy, in eV", "methods_and_checks": ["Plane-wave PAW DFT. rev-vdW-DF2 made the structures and vibrations, from starts that learned potentials proposed, and r²SCAN+rVV10, optB88-vdW and RPBE are single points on those structures. optB88-vdW is close kin to rev-vdW-DF2, so their agreement shows little, and RPBE has no dispersion, so it binds large fragments too weakly. A star marks what is adsorbed. Each fragment is alone in its cell on a clean face, where a film that grows is crowded and rough. Energies are electronic, with no zero-point energy unless they say so. Against 9 binding energies of H, O and small molecules on Ru, Rh and Ir, derived from measurements, the mean absolute error was 0.33 eV (29% of the mean size) in rev-vdW-DF2, 0.49 (43%) in r²SCAN+rVV10, 0.33 (29%) in optB88-vdW and 0.29 (25%) in RPBE. In rev-vdW-DF2, all of them were too strong. RPBE's error is mostly that of NH₃ and two alkanes, which it binds too weakly or not at all. In rev-vdW-DF2, 7 differences between them of over 0.2 eV (0.61 on average) were 25% off, and 100% had the right sign. So rev-vdW-DF2 missed our pass mark (0.2 eV and 25%, with differences under 50% off and 85% right in sign). Trends between faces are barely tested. No measured case had a halogen, a precursor or a large ligand, or was on Mo or a compound. In all 26 whole reactions that were checked against tabulated enthalpies (of metal halides, carbonyls and RuO₄), all four methods put the way from the gaseous precursor to the film too far uphill, by a mean 1.6 to 1.9 eV a molecule (47% to 57% of the mean size). Their spread doesn't show this error, and how it's shared among the steps is unknown."], "members": [{"member": "Mo(110)", "rev-vdW-DF2": -0.56, "r²SCAN+rVV10": -0.66, "optB88-vdW": -0.49, "RPBE": -0.42}, {"member": "Mo(111)", "rev-vdW-DF2": -0.89, "r²SCAN+rVV10": -0.95, "optB88-vdW": -0.89, "RPBE": -0.95}, {"member": "Mo(321)", "note": "Mo(CH2CHCH2)Cp(CO)2* has a ring that lies on the slab, and holds its Mo by only one carbon, so it's well on the way to splitting.", "rev-vdW-DF2": -1.44, "r²SCAN+rVV10": -1.68, "optB88-vdW": -1.57, "RPBE": -2.06}], "agreement": {"margin": 0.05, "all methods but RPBE": {"on_each_member's_sign": {"agree": 3, "disagree": 0}, "on_each_pair's_order": {"agree": 3, "disagree": 0}}, "all methods": {"on_each_member's_sign": {"agree": 3, "disagree": 0}, "on_each_pair's_order": {"agree": 3, "disagree": 0}}, "r²SCAN+rVV10 against rev-vdW-DF2": {"on_each_member's_sign": {"agree": 3, "disagree": 0}, "on_each_pair's_order": {"agree": 3, "disagree": 0}, "mean_difference": -0.133, "mean_absolute_difference_as_percent_of_the_mean_size": 13.8, "mean_absolute_difference_in_changes_between_members_as_percent_of_their_mean_size": 20.5}, "optB88-vdW against rev-vdW-DF2": {"on_each_member's_sign": {"agree": 3, "disagree": 0}, "on_each_pair's_order": {"agree": 3, "disagree": 0}, "mean_difference": -0.02, "mean_absolute_difference_as_percent_of_the_mean_size": 6.9, "mean_absolute_difference_in_changes_between_members_as_percent_of_their_mean_size": 22.7}, "RPBE against rev-vdW-DF2": {"on_each_member's_sign": {"agree": 3, "disagree": 0}, "on_each_pair's_order": {"agree": 3, "disagree": 0}, "mean_difference": -0.18, "mean_absolute_difference_as_percent_of_the_mean_size": 28.4, "mean_absolute_difference_in_changes_between_members_as_percent_of_their_mean_size": 86.4}}}, {"quantity": "the barrier, as the rise from the reactants to the highest of them, the top and the products, in eV", "methods_and_checks": ["Plane-wave PAW DFT. rev-vdW-DF2 made the structures and vibrations, from starts that learned potentials proposed, and r²SCAN+rVV10, optB88-vdW and RPBE are single points on those structures. optB88-vdW is close kin to rev-vdW-DF2, so their agreement shows little, and RPBE has no dispersion, so it binds large fragments too weakly. A star marks what is adsorbed. Each fragment is alone in its cell on a clean face, where a film that grows is crowded and rough. Energies are electronic, with no zero-point energy unless they say so. Against 15 barriers of small molecules on Ru, Rh, Ir and NiAl, derived from measurements (three are those of functionals that match molecular beams, one of them RPBE), the mean absolute error was 0.41 eV (46% of the mean size) in rev-vdW-DF2, 0.50 (55%) in r²SCAN+rVV10, 0.35 (39%) in optB88-vdW and 0.16 (18%) in RPBE. On average rev-vdW-DF2 put the 7 from the gas 0.56 eV (77%) too low, the 5 splittings on the surface 0.29 eV (31%) too low and the 3 recombinations 0.28 eV (22%) too high. In rev-vdW-DF2, 29 differences between them of over 0.2 eV (0.87 on average) were 58% off, and 86% had the right sign. So rev-vdW-DF2 missed our pass mark (0.2 eV and 25%, with differences under 50% off and 85% right in sign). RPBE met it. Trends between faces are barely tested. No measured case had a halogen, a precursor or a large ligand, or was on Mo or a silicide. In all 26 whole reactions that were checked against tabulated enthalpies (of metal halides, carbonyls and RuO₄), all four methods put the way from the gaseous precursor to the film too far uphill, by a mean 1.6 to 1.9 eV a molecule (47% to 57% of the mean size). Their spread doesn't show this error, and how it's shared among the steps is unknown."], "members": [{"member": "Mo(110)", "note": "The reactants are still whole on both sides of this saddle, so it only changes how they're bound. On PET-MAD the molecule broke as it landed in 19 of 112 tries, so it probably also has a faster way to split than this one.", "rev-vdW-DF2": 1.44, "r²SCAN+rVV10": 1.61, "optB88-vdW": 1.37, "RPBE": 1.63}, {"member": "Mo(111)", "note": "On the lowest proposed path DFT couldn't converge this step's saddle, so the barrier is only an estimate, which may be too high or too low. ", "rev-vdW-DF2": 1.4, "r²SCAN+rVV10": 1.55, "optB88-vdW": 1.38, "RPBE": 1.53}, {"member": "Mo(321)", "note": "Mo(CH2CHCH2)Cp(CO)2* has a ring that lies on the slab, and holds its Mo by only one carbon, so it's well on the way to splitting.", "rev-vdW-DF2": 0.53, "r²SCAN+rVV10": 0.59, "optB88-vdW": 0.51, "RPBE": 0.44}], "agreement": {"margin": 0.05, "all methods but RPBE": {"on_each_member's_sign": {"agree": 3, "disagree": 0}, "on_each_pair's_order": {"agree": 2, "disagree": 0, "too_close_to_tell": 1}}, "all methods": {"on_each_member's_sign": {"agree": 3, "disagree": 0}, "on_each_pair's_order": {"agree": 2, "disagree": 0, "too_close_to_tell": 1}}, "r²SCAN+rVV10 against rev-vdW-DF2": {"on_each_member's_sign": {"agree": 3, "disagree": 0}, "on_each_pair's_order": {"agree": 2, "disagree": 0, "too_close_to_tell": 1}, "mean_difference": 0.127, "mean_absolute_difference_as_percent_of_the_mean_size": 11.3, "mean_absolute_difference_in_changes_between_members_as_percent_of_their_mean_size": 12.1}, "optB88-vdW against rev-vdW-DF2": {"on_each_member's_sign": {"agree": 3, "disagree": 0}, "on_each_pair's_order": {"agree": 2, "disagree": 0, "too_close_to_tell": 1}, "mean_difference": -0.0367, "mean_absolute_difference_as_percent_of_the_mean_size": 3.3, "mean_absolute_difference_in_changes_between_members_as_percent_of_their_mean_size": 5.5}, "RPBE against rev-vdW-DF2": {"on_each_member's_sign": {"agree": 3, "disagree": 0}, "on_each_pair's_order": {"agree": 2, "disagree": 0, "too_close_to_tell": 1}, "mean_difference": 0.0767, "mean_absolute_difference_as_percent_of_the_mean_size": 12.2, "mean_absolute_difference_in_changes_between_members_as_percent_of_their_mean_size": 30.8}}}]}